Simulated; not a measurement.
{"formula": "CuGaSnS4", "space_group": "I-4", "property": "surface energy and band edges", "of": {"face": "(1 1 0)", "termination": "half a plane of GaS2, with CuSnS2 at 1.92 Å beneath it as cut"}, "method": {"name": "r²SCAN on a slab, with HSE06 for the band edges that are marked so", "program": "dft", "known_error": "In our tests on ten faces, ionisation energies were on average 0.4 eV off in HSE06 and 0.8 in r²SCAN, and up to 1.1 and 1.7 too low (MgO), and seven faces' affinities 0.3 and 0.4 eV off on average, and up to 0.9 and 1.2; the surface energy is untested."}, "notes": ["The band edges given are the crystal's own.", "The surface stress is rough: in our test on one face of a metal, it went from 0.8 to 1.9 N/m with the mesh and the thickness.", "The cut leaves half of one plane on each side, and a face that ends in a whole plane can have very different values.", "The cut breaks 2.5 Cu–S (2.31 Å), 2.5 Ga–S (2.29 Å) and 2.5 Sn–S (2.43 Å) bonds per nm², for the two new faces together.", "The slab is bare and stoichiometric. A learned potential (PET-OMat) chose its cut and starting positions, from which r²SCAN relaxed it, with its middle held. A reconstruction may have been missed.", "The values leave out spin–orbit coupling.", "The remaining notes are on the crystal's structure and ground state.", "r²SCAN puts Cu's and Ag's filled d levels too high, so such a compound's gap is typically 0.6 to 1.1 eV too narrow, and can close."], "caution": "Some of these results are doubtful; see the notes after them.", "structure": {"cell": {"a": 5.425, "c": 10.465}, "sites": [["Cu", "2a", 0, 0, 0], ["Ga", "2c", 0, 0.5, 0.25], ["Sn", "2b", 0, 0, 0.5], ["S", "8g", 0.2387, 0.2416, 0.8676]], "relaxed_in": "r²SCAN", "starting_structure": "a calculated one, made by putting other elements into a structure from the Materials Project or the Crystallography Open Database and relaxing it with the learned potential PET-OMat", "slab": {"atoms": 84, "thickness_A": 23.0, "surface_cell": {"a": 7.67, "b": 10.47, "gamma": 90.0}}}, "values": {"surface_energy_J_per_m2": 0.7, "ionisation_energy_eV": 6.1, "electron_affinity_eV": 4.82, "ionisation_energy_hse06_eV": 6.56, "electron_affinity_hse06_eV": 4.47, "work_function_eV": 5.96, "gap_at_face_eV": 0.0, "tensile_surface_stress_averaged_over_directions_N_per_m": 0.5, "outer_atoms_move_out_from_slab_middle_A": {"S": -0.14, "Ga": -0.57}}, "ground_state": {"method": "r²SCAN", "program": "dft", "energy_above_hull_meV_per_atom": 32, "magnetic_order": "none"}, "notes_on_the_results": {"notes": ["Relaxing moves S atoms by up to 1.1 Å, so the values are of a face that has rearranged, and may no longer end as it was cut.", "The face has states of its own at the Fermi level. Moments or a larger reconstruction could open a gap and lower the energy.", "HSE06 was run on a mesh that is coarse for a slab with no gap, so its band edges are less sure."]}, "run_times": {"this_property": ["The learned potential PET-OMat, first guess at the structure, which DFT may not use (7 atoms): 9 s on 4 vCPUs (Intel Xeon).", "The learned potential PET-OMat, screening and relaxations of candidate slabs, 5 runs (at most 128 atoms): from 62 s (1 face) to 7.0 min (13 faces) on 16 vCPUs (AMD EPYC), summing to 14 min.", "r²SCAN single point, 21 runs: from 17 s (35 atoms, 16 k-points, cell with vacuum) to 4.7 min (84 atoms, 48 k-points, cell with vacuum) on 16 vCPUs, summing to 24 min.", "r²SCAN single point, 7 runs: from 8 s (7 atoms, 80 k-points) to 2.5 min (56 atoms, 9 k-points, cell with vacuum) on 4 vCPUs, summing to 4.5 min.", "r²SCAN relaxation in a fixed cell, 6 runs (cell with vacuum): from 29 s (42 atoms, 9 k-points, 6 steps) to 3.1 min (84 atoms, 20 k-points, 7 steps) on 16 vCPUs, summing to 9.5 min.", "r²SCAN relaxation in a fixed cell (56 atoms, 4 k-points, cell with vacuum, 8 steps): 3.9 min on 4 vCPUs (Intel Xeon 6975P-C).", "r²SCAN single point with band energies, 3 runs (cell with vacuum): from 72 s (56 atoms, 16 k-points, bands at 20 k-points) to 3.9 min (84 atoms, 48 k-points, bands at 14 k-points) on 16 vCPUs (AMD EPYC), summing to 6.8 min.", "r²SCAN single point with band energies, 2 runs (7 atoms, bands at 1 k-point): 5 s (4×4×4 k-mesh) and 6 s (5×5×5 k-mesh) on 4 vCPUs (AMD EPYC).", "HSE06 single point with band energies (7 atoms, 5×5×5 k-mesh, bands at 2 k-points): 15 s on 16 vCPUs (AMD EPYC).", "HSE06 single point, 3 runs (cell with vacuum): from 1.9 min (42 atoms, 9 k-points) to 5.9 min (56 atoms, 6 k-points) on 16 vCPUs, summing to 10 min.", "Together these used 18 vCPU-hours.", "These runs were for 6 cuts of its faces together."]}}